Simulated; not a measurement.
{"formula": "CsLaP4O12", "space_group": "P2_1", "property": "an insulator's quasiparticle gap, as photoemission measures it", "method": {"name": "G₀W₀, starting from the crystal as relaxed in r²SCAN", "program": "dft", "settings": {"start": "r²SCAN"}, "as_run": ["G₀W₀ from r²SCAN, by the DFT code, on the structure that r²SCAN relaxed in the DFT code, with the screening's full dependence on frequency and without spin–orbit coupling or phonons. G₀W₀'s gap includes the effect of the self-energy's off-diagonal terms."], "by_quantity": ["band gap, least direct gap: G₀W₀ from r²SCAN"], "in_general": "One step of many-body perturbation theory corrects a starting functional's band edges for screened exchange and correlation. Excitons, phonons and spin–orbit coupling, which usually lower absorption edges, are left out. Started from r²SCAN it averaged 0.1 eV above 24 simple solids' measured gaps, and started from HSE06 0.3, scattering by 0.2. Those tests extrapolated the basis, where this calculation takes the DFT code's correction for it, and their errors needn't hold where compact d or f levels form a band edge. None of these tests had the self-energy's off-diagonal terms. The DFT code calculates the quasiparticle levels. Our own scripts extrapolate them in k-points, apply the DFT code's correction for the incomplete basis and the effect of its off-diagonal terms, interpolate the corrections onto the crystal's denser bands, and for heavy atoms may estimate spin–orbit coupling from its effect in r²SCAN."}, "caution": "Some of these results are doubtful; see the notes after them.", "values": {"band_gap_by_G₀W₀_from_r²SCAN_in_eV": 8.73, "least_direct_gap_by_G₀W₀_from_r²SCAN_in_eV": 8.74, "excess_of_the_least_direct_gap_over_the_band_gap_by_G₀W₀_from_r²SCAN_in_eV": 0}, "structure": {"cell": {"a": 7.262, "b": 9.34, "c": 8.883, "beta": 99.41}, "sites": [["Cs", "2a", 0.173, 0.0025, 0.1777], ["La", "2a", 0.2968, 0.837, 0.6973], ["P", "2a", 0.1479, 0.4621, 0.5441], ["P", "2a", 0.1956, 0.41, 0.2278], ["P", "2a", 0.4158, 0.6111, 0.072], ["P", "2a", 0.4392, 0.2299, 0.6267], ["O", "2a", 0.0038, 0.8674, 0.8161], ["O", "2a", 0.0355, 0.8883, 0.4897], ["O", "2a", 0.1591, 0.5979, 0.6316], ["O", "2a", 0.2281, 0.4917, 0.3893], ["O", "2a", 0.2291, 0.5382, 0.1157], ["O", "2a", 0.2926, 0.3546, 0.6406], ["O", "2a", 0.3445, 0.2999, 0.2312], ["O", "2a", 0.3458, 0.0893, 0.5931], ["O", "2a", 0.3557, 0.6826, 0.924], ["O", "2a", 0.424, 0.783, 0.4676], ["O", "2a", 0.427, 0.0068, 0.9102], ["O", "2a", 0.4559, 0.7346, 0.1984]], "relaxed_in": "r²SCAN", "starting_structure": "a measured one from the Crystallography Open Database"}, "notes_on_the_results": {"notes": ["G₀W₀ from r²SCAN, by the DFT code, on the structure that r²SCAN relaxed in the DFT code, with the screening's full dependence on frequency and without spin–orbit coupling or phonons. G₀W₀'s gap includes the effect of the self-energy's off-diagonal terms.", "Band gap by G₀W₀: 8.73 eV, direct, at Γ. Other k-points, in another valley or along a flat band, lie so near an edge in energy that whether the gap is direct is too close to tell. Taken at face value, the valence band is about as high at the zone-boundary point k = (0.5, 0, −0.5) as at Γ. In r²SCAN the valence-band top is at a point near k = (0.16, 0.22, 0.4), where G₀W₀'s band is too near its own top to tell which is higher. In r²SCAN the conduction-band bottom lies elsewhere, at a point near k = (0.16, 0.22, 0.4). G₀W₀ puts the band there 0.73 eV above its own bottom. Here k is in the reciprocal axes of the conventional cell.", "The off-diagonal terms bring another state to the conduction bottom.", "Convergence: 32 k-points, with the screening and the empty bands cut off at 100 eV, give an unconverged 8.51 eV between the two states that form the edges once the basis is corrected, but before the bands mix. Extrapolating the mesh, from 12 and 32 points, changes that by 0.00 eV. The DFT code's own correction for the incomplete basis, taken from two further runs on that finer mesh, one without it and one with it and with the program's own choice of bands and screening cutoff, changes it by +0.61 eV. The self-energy's off-diagonal terms, which let the bands mix, are from one more run on that mesh, with more bands, and change the gap by −0.39 eV. The numerical error is about ±0.27 eV, mostly from the basis. That error's share from the basis isn't measured for this crystal, but is taken as 40% of the correction, and at least 0.25 eV. That of the mixing is taken as 1% of the gap.", "Leaving out phonons usually makes such a gap too wide, but G₀W₀ itself can fall short here, and the two errors then partly cancel: against measured gaps with the phonons' narrowing removed, G₀W₀ from r²SCAN (with an extrapolated basis) was 0.3 eV too narrow in MgO and 0.9 in LiF. r²SCAN can mix the empty f levels of La with the d levels, which the off-diagonal terms can undo. Any remark on the bands' order is for the states before they mix. The compact f levels of La converge very slowly with the basis in GW, so where they form a band edge, the gap rests on the DFT code's correction for that basis, and may be off by a few tenths of an eV. Spin–orbit coupling narrows r²SCAN's gap by 0.09 eV, and with its effect on each edge G₀W₀ would give about 8.64 eV, or more, since its conduction bottom may be another state.", "The self-energy's off-diagonal terms, which G₀W₀ usually leaves out, are included here. They change its band gap by −0.39 eV, and that figure may be off by an amount that isn't measured for this crystal."], "on_the_method": {"caveats": ["Leaving out phonons usually makes such a gap too wide, but G₀W₀ itself can fall short here, and the two errors then partly cancel: against measured gaps with the phonons' narrowing removed, G₀W₀ from r²SCAN (with an extrapolated basis) was 0.3 eV too narrow in MgO and 0.9 in LiF.", "r²SCAN can mix the empty f levels of La with the d levels, which the off-diagonal terms can undo. Any remark on the bands' order is for the states before they mix. The compact f levels of La converge very slowly with the basis in GW, so where they form a band edge, the gap rests on the DFT code's correction for that basis, and may be off by a few tenths of an eV. Spin–orbit coupling narrows r²SCAN's gap by 0.09 eV, and with its effect on each edge G₀W₀ would give about 8.64 eV, or more, since its conduction bottom may be another state.", "The self-energy's off-diagonal terms, which G₀W₀ usually leaves out, are included here. They change its band gap by −0.39 eV, and that figure may be off by an amount that isn't measured for this crystal.", "The numerical error is about ±0.27 eV, mostly from the basis. That error's share from the basis isn't measured for this crystal, but is taken as 40% of the correction, and at least 0.25 eV. That of the mixing is taken as 1% of the gap."], "uncertainty_of_the_calculation": {"band gap": "0.27 eV"}}}, "run_times": {"this_calculation": ["G₀W₀@r²SCAN quasiparticle energies with their ground state (36 atoms, 4 k-points, 1,462 bands, 100 eV screening cutoff): 32 s on 16 vCPUs (AMD EPYC).", "G₀W₀@r²SCAN quasiparticle energies with their ground state, 2 runs (36 atoms, 1,462 bands, 100 eV screening cutoff): 2.5 min (12 k-points) and 9.3 min (32 k-points) on 60 vCPUs (AMD EPYC).", "r²SCAN single point with band energies, 2 runs (36 atoms, 16 k-points): 10 s (bands at 8 k-points) and 21 s (bands at 4 k-points) on 16 vCPUs.", "r²SCAN single point with band energies (36 atoms, 16 k-points, bands at 1 k-point): 17 s on 4 vCPUs (AMD EPYC).", "G₀W₀@r²SCAN quasiparticle energies without the basis correction, with their ground state (36 atoms, 32 k-points, 1,462 bands, 100 eV screening cutoff): 16 min on 60 vCPUs (Intel Xeon).", "G₀W₀@r²SCAN quasiparticle energies with the basis correction, with their ground state (36 atoms, 32 k-points, 873 bands, 100 eV screening cutoff): 3.7 min on 60 vCPUs (Intel Xeon).", "G₀W₀@r²SCAN quasiparticle energies with the basis correction and off-diagonal terms, with their ground state (36 atoms, 32 k-points, 1,131 bands, 100 eV screening cutoff): 22 min on 60 vCPUs (Intel Xeon).", "r²SCAN+SOC single point with band energies (36 atoms, 16 k-points, with a search for the band edges over many further k-points): 68 s on 16 vCPUs (Intel Xeon).", "Together these used 54 vCPU-hours."]}}